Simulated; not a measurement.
{"material": "amorphous SiO₂/largely crystalline HfO₂ with an oxide layer of 50% Ge and 50% Ti", "family": "dipole layers between amorphous silica and largely crystalline hafnia", "design": {"dopant": "Ge", "codopant": "Ti", "share": 50}, "added_cations_1e14_per_cm2": {"Ge": 3.63, "Ti": 3.63}, "method": "Learned potentials made this structure. NEP89 quenched the two films, and PET-MAD relaxed them, and then, with every mass set to 25 u, melted the middle of the stack at 5000 K, held it at 3200 K for 4.5 ps, cooled it to 1400 K in 9 ps and then to 100 K, and relaxed it. r²SCAN at 500 eV (PAW, Γ point, dipole correction) then relaxed it for up to 12 steps, towards 0.12 eV/Å. Atoms tagged 0 stayed where the potentials put them, and those tagged 2 moved as one body. The undoped stacks' and crystalline oxides' values were calculated beforehand in the DFT code, with the same PAW files. A threshold shift is the vacuum step of a blank, which is the same stack with a layer of HfO₂, less this stack's.", "check_against_measurements": "This method missed its check: for six elements, differences between mean shifts were 0.32 V off, where 0.25 was allowed and predicting no change gives 0.44. That supports a large change's direction, and not its size. The other quantities are unchecked. No measured shift was compared for Ge. Measured with Ti alone, in other stacks: about +0.25 V for 1 nm of its oxide (Maeng et al., Applied Physics Letters 96, 082905, 2010).", "limits": "There is no silicon channel, gate metal or fixed charge, and the layer was put at the interface by hand. The potentials have no explicit long-range electrostatics. PET-MAD's energies favour large dipoles more than r²SCAN's do, so it probably exaggerates differences between layers. The slab's free faces can set its gap. The melt's height is fixed by an assumed volume for each oxide, which the added thickness mostly repeats.", "note": "This is one small glass. Its step scatters from glass to glass by 0.6 to 1.2 V, depending on the layer, so only the mean of many is a prediction. A state's shares are as the DFT code divides it among the atoms, and another division would give other shares.", "zero_of_the_shifts": "The blank only adds HfO₂ to HfO₂, which should shift nothing, yet its vacuum step lies 0.26 ± 0.05 V from that of the stack with no layer, for an unknown cause. So the zero of these shifts is unsure by about that much, and those from the blank were mostly more negative than the measured ones. This layer's mean shift is negative from the blank and positive from the stack with no layer, so the calculation doesn't show which way it moves a threshold.", "threshold_shift_of_all_cells_V": {"mean": -0.12, "standard_error": 0.07, "cells": 124, "mean_from_the_stack_with_no_layer": 0.134}, "r2SCAN": {"vacuum_step_hafnia_less_silica_eV": -0.982, "slab_gap_eV": 3.366, "highest_filled_state_shares": {"O": 0.95, "Si": 0.0, "Hf": 0.05, "Ge": 0.0, "Ti": 0.0}, "lowest_empty_state_shares": {"O": 0.23, "Si": 0.01, "Hf": 0.02, "Ge": 0.01, "Ti": 0.73}, "threshold_shift_V": -0.626, "largest_force_left_eV_per_angstrom": 0.103, "dopants": {"Ge": {"effective_coordination_number": 4.34, "oxygen_bond_angstrom": 1.773, "share_of_its_oxygens_on_Si": 0.25, "share_of_its_oxygens_on_Hf": 0.62}, "Ti": {"effective_coordination_number": 4.2, "oxygen_bond_angstrom": 1.869, "share_of_its_oxygens_on_Si": 0.25, "share_of_its_oxygens_on_Hf": 0.75}}, "Si_O_Si_bridges": 41, "oxygens_on_one_Si": 14, "O_O_bonds": 0}, "structure_from_the_learned_potentials": {"cell_angstrom": [10.5, 10.5, 29.0], "elements": "O O O Si O Si O Si O O O Si Si O Si O Si O O Si O O O Si Si O O O Si Si O Si O Si O Si O Si O Si O O Si O Si O O O O Si O O O O O O O O O O Si O Si O Si O O O O O Si O Hf Hf O Hf O O O O O O Hf O Hf Hf O Hf O Hf O O O O O Hf Hf Hf O O Hf O Hf O O O O Hf Hf O O O Hf O O O Hf O O Hf O O O Hf O O O O O O Hf O Hf O O O Hf O O Hf O O Hf O Ge O Ti O O O O Ti O Ge Ge O Ti O O O O O O O Ge Ti O O", "tags": "111010011010001111101001000000111001010101100100101101010011110010001110222112122122121111221112111212121121212122121122212221212111212212121221111111111111111111111111", "positions_angstrom": [[2.654, 5.872, 10.012], [3.646, 1.505, 11.735], [4.553, 0.183, 9.774], [3.048, 6.274, 8.488], [6.27, 6.308, 10.09], [3.704, 4.766, 6.022], [3.866, 1.414, 7.533], [3.402, 0.165, 10.878], [2.0, 0.887, 17.614], [5.513, 8.206, 5.408], [7.829, 5.666, 12.269], [8.765, 9.824, 6.341], [5.03, 0.634, 8.35], [2.208, 0.648, 5.584], [3.576, 1.318, 17.93], [6.301, 0.112, 11.956], [5.716, 7.444, 9.032], [8.92, 6.989, 10.322], [8.232, 1.543, 9.981], [8.962, 6.721, 6.532], [9.4, 3.829, 13.838], [8.94, 5.704, 7.811], [10.147, 10.12, 5.496], [2.69, 5.632, 11.621], [7.987, 1.631, 8.327], [7.657, 6.452, 5.561], [0.04, 3.918, 8.969], [5.44, 9.821, 7.458], [5.764, 9.775, 5.851], [8.961, 4.293, 8.608], [3.432, 9.393, 11.836], [6.686, 9.173, 11.302], [0.231, 1.341, 9.031], [3.611, 1.467, 5.933], [2.461, 5.691, 5.42], [7.748, 5.912, 10.673], [8.666, 0.412, 7.53], [8.561, 2.076, 11.47], [1.766, 6.825, 7.666], [0.764, 10.302, 9.11], [6.324, 6.992, 7.605], [8.109, 4.5, 9.941], [2.727, 2.819, 11.813], [6.371, 1.542, 8.4], [6.106, 6.777, 6.0], [8.273, 9.13, 11.521], [8.414, 3.063, 7.678], [5.112, 5.533, 5.597], [2.025, 10.467, 10.084], [1.471, 6.856, 6.057], [6.304, 8.795, 9.754], [10.24, 9.245, 9.776], [4.819, 0.511, 5.256], [3.489, 6.739, 12.509], [8.879, 8.308, 6.937], [3.484, 4.237, 11.924], [3.632, 4.993, 7.643], [3.628, 3.132, 5.61], [5.624, 9.325, 17.026], [7.538, 3.152, 12.14], [9.573, 8.348, 10.957], [5.937, 8.058, 12.246], [1.202, 9.896, 6.003], [1.726, 8.403, 5.523], [7.977, 4.34, 13.202], [1.096, 9.805, 7.607], [4.09, 7.516, 8.686], [7.354, 10.024, 5.524], [6.615, 9.546, 14.55], [1.992, 2.882, 10.355], [0.482, 2.685, 9.905], [10.402, 6.494, 5.79], [4.083, 9.402, 23.31], [9.34, 9.398, 23.322], [5.23, 0.649, 23.744], [2.506, 9.266, 19.219], [10.279, 5.094, 17.358], [0.303, 2.397, 21.926], [7.79, 9.498, 18.152], [5.555, 5.901, 21.925], [5.226, 4.152, 23.739], [4.636, 6.769, 15.981], [4.079, 5.899, 23.309], [8.086, 2.398, 21.739], [5.774, 9.376, 19.064], [1.421, 0.649, 22.208], [2.463, 8.662, 17.207], [6.394, 5.67, 16.049], [9.211, 4.258, 19.74], [8.017, 5.979, 19.618], [0.306, 9.399, 21.927], [8.081, 5.901, 21.738], [1.67, 0.52, 20.118], [2.435, 6.074, 17.623], [8.788, 1.108, 12.82], [1.415, 7.648, 22.204], [0.117, 4.788, 15.432], [5.472, 3.872, 18.608], [6.945, 7.847, 20.035], [2.789, 0.654, 23.683], [0.112, 1.996, 13.886], [10.483, 7.644, 23.737], [2.927, 6.151, 19.568], [5.225, 7.65, 23.741], [1.84, 5.695, 15.035], [6.809, 0.538, 20.066], [8.044, 0.65, 23.701], [0.872, 9.6, 16.175], [4.08, 2.399, 23.312], [7.006, 2.404, 17.988], [2.828, 5.896, 21.72], [7.058, 7.568, 15.796], [1.417, 4.147, 22.205], [2.834, 9.41, 21.722], [0.541, 2.91, 15.544], [5.561, 9.402, 21.93], [8.155, 2.257, 19.638], [4.091, 8.684, 14.429], [2.786, 4.151, 23.678], [9.337, 2.395, 23.322], [0.3, 5.896, 21.922], [9.44, 7.292, 19.464], [8.04, 7.65, 23.695], [6.671, 4.15, 22.221], [10.482, 4.146, 23.74], [6.829, 3.966, 20.13], [2.833, 2.397, 21.721], [10.289, 2.463, 18.41], [2.786, 7.651, 23.673], [7.08, 4.616, 14.529], [8.902, 9.169, 19.746], [9.823, 6.355, 14.347], [9.335, 5.896, 23.321], [9.474, 0.693, 19.916], [8.039, 4.149, 23.695], [8.089, 9.407, 21.739], [6.131, 2.071, 16.092], [10.487, 0.646, 23.742], [1.638, 7.68, 20.076], [6.675, 0.651, 22.224], [4.161, 8.102, 19.397], [5.56, 2.4, 21.931], [6.67, 7.65, 22.222], [1.441, 8.095, 14.97], [0.182, 4.195, 18.776], [9.468, 9.009, 16.007], [7.029, 0.586, 13.601], [1.545, 4.513, 19.811], [1.216, 5.676, 12.276], [7.785, 0.827, 15.724], [3.858, 2.716, 18.66], [2.689, 6.98, 16.136], [0.211, 9.726, 18.318], [0.515, 0.918, 18.882], [5.449, 8.43, 15.525], [1.718, 2.6, 13.022], [0.701, 7.011, 13.517], [4.124, 0.131, 18.945], [5.396, 3.939, 16.54], [10.097, 2.624, 11.299], [5.972, 1.874, 14.12], [7.114, 5.479, 17.877], [0.687, 0.339, 14.72], [0.083, 8.147, 12.192], [4.287, 8.235, 12.745], [7.826, 9.501, 16.24], [4.701, 5.462, 19.315], [4.448, 1.243, 16.57]]}, "structure_after_r2SCAN": {"cell_angstrom": [10.5, 10.5, 29.0], "elements": "O O O Si O Si O Si O O O Si Si O Si O Si O O Si O O O Si Si O O O Si Si O Si O Si O Si O Si O Si O O Si O Si O O O O Si O O O O O O O O O O Si O Si O Si O O O O O Si O Hf Hf O Hf O O O O O O Hf O Hf Hf O Hf O Hf O O O O O Hf Hf Hf O O Hf O Hf O O O O Hf Hf O O O Hf O O O Hf O O Hf O O O Hf O O O O O O Hf O Hf O O O Hf O O Hf O O Hf O Ge O Ti O O O O Ti O Ge Ge O Ti O O O O O O O Ge Ti O O", "tags": "111010011010001111101001000000111001010101100100101101010011110010001110222112122122121111221112111212121121212122121122212221212111212212121221111111111111111111111111", "positions_angstrom": [[2.684, 5.828, 9.996], [3.572, 1.381, 11.762], [4.506, 0.165, 9.746], [3.048, 6.274, 8.488], [6.213, 6.253, 10.059], [3.704, 4.766, 6.022], [3.866, 1.414, 7.533], [3.341, 0.092, 10.827], [1.654, 0.79, 17.423], [5.513, 8.206, 5.408], [7.691, 5.591, 12.243], [8.765, 9.824, 6.341], [5.03, 0.634, 8.35], [2.208, 0.648, 5.584], [3.227, 1.252, 17.739], [6.24, 0.044, 11.894], [5.704, 7.423, 9.024], [8.85, 6.944, 10.308], [8.223, 1.489, 9.966], [8.962, 6.721, 6.532], [9.284, 3.762, 13.75], [8.94, 5.704, 7.811], [10.147, 10.12, 5.496], [2.671, 5.53, 11.589], [7.987, 1.631, 8.327], [7.657, 6.452, 5.561], [0.04, 3.918, 8.969], [5.44, 9.821, 7.458], [5.764, 9.775, 5.851], [8.961, 4.293, 8.608], [3.372, 9.219, 11.631], [6.654, 9.096, 11.305], [0.184, 1.344, 9.006], [3.611, 1.467, 5.933], [2.461, 5.691, 5.42], [7.683, 5.864, 10.651], [8.666, 0.412, 7.53], [8.515, 2.023, 11.451], [1.766, 6.825, 7.666], [0.693, 10.296, 9.091], [6.324, 6.992, 7.605], [8.087, 4.462, 9.929], [2.717, 2.742, 11.809], [6.371, 1.542, 8.4], [6.106, 6.777, 6.0], [8.237, 9.054, 11.558], [8.414, 3.063, 7.678], [5.112, 5.533, 5.597], [1.934, 10.461, 10.084], [1.471, 6.856, 6.057], [6.308, 8.758, 9.745], [10.137, 9.247, 9.724], [4.819, 0.511, 5.256], [3.408, 6.638, 12.532], [8.879, 8.308, 6.937], [3.497, 4.152, 11.894], [3.632, 4.993, 7.643], [3.628, 3.132, 5.61], [5.245, 9.274, 16.911], [7.434, 3.068, 12.078], [9.521, 8.311, 10.908], [5.871, 7.971, 12.209], [1.202, 9.896, 6.003], [1.726, 8.403, 5.523], [7.85, 4.253, 13.144], [1.096, 9.805, 7.607], [4.09, 7.516, 8.686], [7.354, 10.024, 5.524], [6.415, 9.506, 14.457], [1.969, 2.824, 10.358], [0.458, 2.668, 9.899], [10.402, 6.494, 5.79], [3.695, 9.33, 23.133], [8.952, 9.325, 23.146], [4.842, 0.576, 23.567], [2.151, 9.218, 19.106], [9.94, 5.029, 17.198], [-0.084, 2.324, 21.749], [7.473, 9.422, 17.981], [5.167, 5.828, 21.748], [4.838, 4.079, 23.563], [4.381, 6.723, 15.838], [3.691, 5.826, 23.133], [7.698, 2.325, 21.562], [5.41, 9.316, 18.914], [1.033, 0.576, 22.031], [2.188, 8.579, 17.104], [6.135, 5.6, 15.886], [8.838, 4.186, 19.56], [7.651, 5.919, 19.458], [-0.082, 9.326, 21.75], [7.693, 5.828, 21.562], [1.29, 0.475, 19.947], [2.107, 5.969, 17.473], [8.709, 1.059, 12.792], [1.028, 7.575, 22.027], [-0.053, 4.719, 15.314], [5.088, 3.831, 18.421], [6.587, 7.772, 19.86], [2.402, 0.581, 23.506], [0.055, 1.946, 13.782], [10.095, 7.571, 23.561], [2.569, 6.1, 19.419], [4.837, 7.577, 23.564], [1.667, 5.62, 14.89], [6.437, 0.465, 19.887], [7.656, 0.577, 23.524], [0.669, 9.542, 16.022], [3.692, 2.326, 23.135], [6.626, 2.356, 17.816], [2.441, 5.823, 21.544], [6.808, 7.513, 15.715], [1.029, 4.074, 22.028], [2.447, 9.337, 21.546], [0.395, 2.848, 15.466], [5.173, 9.329, 21.754], [7.775, 2.197, 19.462], [3.925, 8.706, 14.285], [2.398, 4.078, 23.502], [8.95, 2.322, 23.145], [-0.087, 5.824, 21.745], [9.078, 7.213, 19.293], [7.652, 7.577, 23.519], [6.283, 4.077, 22.044], [10.095, 4.073, 23.563], [6.443, 3.885, 19.955], [2.445, 2.324, 21.545], [9.93, 2.391, 18.231], [2.399, 7.578, 23.496], [6.945, 4.457, 14.48], [8.548, 9.092, 19.588], [9.71, 6.278, 14.159], [8.947, 5.823, 23.144], [9.099, 0.619, 19.716], [7.652, 4.076, 23.518], [7.702, 9.334, 21.563], [5.794, 2.065, 15.918], [10.099, 0.574, 23.566], [1.259, 7.615, 19.904], [6.287, 0.578, 22.048], [3.801, 8.042, 19.294], [5.172, 2.327, 21.755], [6.282, 7.578, 22.045], [1.268, 8.026, 14.849], [-0.179, 4.116, 18.615], [9.235, 9.061, 15.756], [6.888, 0.575, 13.553], [1.172, 4.447, 19.655], [1.166, 5.534, 12.164], [7.505, 0.832, 15.606], [3.479, 2.667, 18.45], [2.455, 6.916, 16.03], [-0.118, 9.637, 18.143], [0.146, 0.837, 18.69], [5.222, 8.384, 15.422], [1.699, 2.586, 13.019], [0.634, 6.893, 13.386], [3.765, 0.081, 18.775], [5.04, 3.924, 16.346], [10.059, 2.579, 11.296], [5.734, 1.819, 13.95], [6.76, 5.397, 17.721], [0.63, 0.272, 14.558], [0.105, 8.074, 12.06], [4.204, 8.152, 12.652], [7.602, 9.483, 16.092], [4.346, 5.403, 19.179], [4.128, 1.195, 16.391]]}, "run_times": ["melt and quench of 2 cells with the learned potential PET-MAD, 64 runs (168 atoms): 2,103 to 5,665 s each on 4 vCPUs (AMD EPYC, Intel Xeon).", "r²SCAN relaxation, 126 runs (168 atoms): 106 to 608 s each on 16 vCPUs (AMD EPYC, Intel Xeon).", "HSE06 single point, 4 runs (168 atoms): 455 to 755 s each on 16 vCPUs (AMD EPYC)."]}